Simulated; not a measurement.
{"formula": "Ba4TiIrO8", "space_group": "Cmmm", "property": "refractive index and optical absorption", "method": {"name": "r²SCAN by independent particles, moved to HSE06's gap, without excitons, local fields, phonons or spin–orbit coupling", "program": "dft", "known_error": "We have no test on magnets, and in our tests on 54 other crystals with direct gaps over 1.2 eV, it missed the refractive index measured below the gap by 3% on average."}, "notes": ["Spin–orbit coupling, which is left out, may change the gap and this spectrum.", "The onsets share the error of HSE06's gap. In our one test on a magnet of a 4d or 5d metal HSE06's gap was about 2 eV wider than the measured one, and in 44 magnetic insulators of 3d metals it missed by 0.7 eV on average.", "The remaining notes are on the crystal's structure and ground state.", "The magnetic orders were compared without spin–orbit coupling, which is strong on Ir, and can change which is lowest.", "r²SCAN can choose the wrong magnetic order, or give one to a crystal that really has none."], "caution": "Some of these results are doubtful; see the notes after them.", "structure": {"cell": {"a": 5.714, "b": 13.293, "c": 5.664}, "sites": [["Ba", "4i", 0, 0.3566, 0], ["Ba", "4j", 0, 0.1442, 0.5], ["Ti", "2a", 0, 0, 0], ["Ir", "2c", 0.5, 0, 0.5], ["O", "4i", 0, 0.1489, 0], ["O", "4j", 0, 0.3478, 0.5], ["O", "8o", 0.2451, 0, 0.2493]], "relaxed_in": "r²SCAN", "starting_structure": "a calculated one, made by putting other elements into a structure from the Materials Project or the Crystallography Open Database and relaxing it with the learned potential PET-OMat"}, "values": {"refractive_index_at_long_wavelengths": 2.23, "electronic_permittivity": 4.98, "refractive_index_at_589_nm": 2.34, "refractive_index_at_589_nm_by_polarisation": {"along a": 2.38, "along b": 2.3, "along c": 2.35}, "birefringence_at_long_wavelengths": 0.033, "birefringence_at_589_nm": 0.082, "abbe_number": null, "onset_of_direct_absorption_at_1_per_μm_eV": 1.77, "onset_above_band_gap_eV": 0.37, "onset_of_direct_absorption_at_10_per_μm_eV": 3.24, "direct_absorption_at_589_nm_per_μm": 0.18, "efficiency_of_an_ideal_solar_cell_0.5_μm_thick_by_direct_absorption_percent": 12.9}, "ground_state": {"method": "r²SCAN", "program": "dft", "energy_above_hull_meV_per_atom": 0, "magnetic_order": "antiferromagnetic"}, "notes_on_the_results": {"notes": ["Every transition is moved up by 1.19 eV, which makes the least direct gap 1.40 eV, as in HSE06. That is also its band gap.", "The transition across r²SCAN's least direct gap is forbidden or nearly so: its Kane energy 2|p|²/m is under 0.01 eV. No transition at that point up to 3.0 eV higher has a mean Kane energy of 1 eV.", "Direct absorption that is under 1 per μm, but can still matter in a thick piece, begins at the least direct gap of 1.40 eV.", "Some polarisation reaches 1 per μm at 1.42 eV, but from 1.85 to 2.21 eV none does, and only at 2.23 eV do they all. By axis, it is first reached at 2.23 eV along a, 1.42 eV along b and 2.22 eV along c. In between, the strongest absorption falls back to 0.02 per μm, at 1.91 eV.", "Up to 8 eV, the mean ε₂, smoothed, has peaks of 0.28 at 2.3 eV, 5.5 at 3.7 eV and 5.3 at 6.0 eV.", "Light of 589 nm lies above the direct gap, so the index there is the real part of a complex one, which we haven't tested and which can change fast with the wavelength. The mean index rises by 0.1072 from 656 to 486 nm, for an Abbe number of 12.5, which doesn't count, since the crystal absorbs at or near those wavelengths.", "Sunlight (AM1.5G) offers 32.8 mA/cm² above the band gap of 1.40 eV, of which a film 500 nm thick on a mirror, with no reflection at its front, absorbs 13.0. With only the radiative loss of a perfect absorber with that gap, a film's efficiency would be 12.9%. That is as uncertain as the absorption near the edge.", "The shift exceeds the gap that it corrects, so the strength of the absorption near the edge is uncertain. Where that absorption is strong, the index is uncertain too, even at long wavelengths. In a magnet one shift for all transitions is crude, and those within an ion's own shell, which colour many such crystals, are missing. If p, d or f levels of Ir form a band edge, spin–orbit coupling mixes them, which can brighten a weak or forbidden transition, though not one that parity forbids, and can shrink the spread between polarisations.", "The order of its spins splits polarisations that the given structure makes alike, so the spread of the onsets is unsure, and the birefringence may owe something to that order.", "A weaker band lies below the main absorption, and the onset at 1 per μm may be either's.", "HSE06 can hold up moments and open a false gap in a compound of a 4d or 5d metal that is really a metal, as many ruthenates and molybdates are.", "The remaining notes are on the crystal's structure and ground state.", "Without a U, the gap in r²SCAN of a compound with moments on an open d shell can be several times too narrow.", "Spin–orbit coupling takes the ground state's largest spin moment from 0.45 to 0.28 μB."]}, "run_times": {"this_property": ["HSE06 single point with band energies (28 atoms, 18 k-points, bands at 5 k-points, spin-polarised): 1.8 min on 16 vCPUs (AMD EPYC).", "r²SCAN single point with independent-particle optics, 2 runs (28 atoms, 200 k-points, spin-polarised): 99 s (1 k-point for the optics, 93 empty bands) and 90 min (150 empty bands) on 16 vCPUs (AMD EPYC).", "Together these used 25 vCPU-hours."]}}